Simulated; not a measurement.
{"formula": "CsPbI3", "space_group": "Pnma", "property": "relaxed structure and ground state", "method": {"name": "BLYP", "program": "dft", "in_general": "The crystal is relaxed with density functional theory in a plane-wave PAW code, using BLYP, a GGA functional, with spin. DFT starts from a learned potential's guess (PET-MAD or PET-OMat) where that lies near the starting structure, and from the starting structure too where the guess goes far. A few collinear magnetic orders are tried wherever a moment survives, and the relaxation keeps the starting symmetry unless such an order lowers it. All this is at 0 K, for perfectly ordered crystals, without zero-point energy, spin–orbit coupling, a Hubbard U or long-range dispersion forces.", "caveats": ["Spin–orbit coupling, which is left out, may narrow this gap. In our tests on 186 insulators with lead, pooled over methods from PBE and r²SCAN to hybrids and G₀W₀, it took 0.3 eV off the gap in the median, and up to 1.4.", "Two forms have this group. This is the black perovskite, and the yellow form is calculated apart."]}, "values": {"volume_Å3_per_atom": 54.55, "density_g_per_cm3": 4.39, "formation_energy_eV_per_atom": -1.101, "band_gap_eV": 1.98, "least_direct_gap_eV": 1.98, "magnetic_order": "none"}, "structure": {"cell": {"a": 9.338, "b": 12.939, "c": 9.03}, "sites": [["Cs", "4c", 0.0665, 0.25, 0.4796], ["Pb", "4a", 0, 0, 0], ["I", "4c", 0.4834, 0.25, 0.5865], ["I", "8d", 0.2052, 0.5436, 0.7025]], "relaxed_in": "BLYP", "starting_structure": "a measured one from the Crystallography Open Database", "before_relaxation": {"space_group": "Pnma", "cell": {"a": 8.864, "b": 12.484, "c": 8.578}, "sites": [["Cs", "4c", 0.0616, 0.25, 0.4799], ["Pb", "4a", 0, 0, 0], ["I", "4c", 0.497, 0.25, 0.5646], ["I", "8d", 0.1987, 0.5327, 0.6955]]}}, "measured": ["Measured at 295 K: a = 8.864 Å, b = 12.484 Å and c = 8.578 Å (Straus et al., Journal of the American Chemical Society, 2019; COD 4127359). The relaxed volume is 14.9% larger. In the measured cell, the relaxed fractional coordinates put every atom within 0.23 Å of its measured place."], "notes_on_the_results": {"notes": ["Relaxed CsPbI₃: space group Pnma, 20 atoms in the primitive cell, 54.55 Å³ per atom, 4.39 g/cm³", "Neighbours: Cs has 8 I at 3.99 to 4.49 Å [1 more I at 5.17 Å]. Pb has 6 I (2 at 3.33 and 4 at 3.35 Å) [PbI₆ octahedron]. I1 has 2 Pb at 3.33 Å (152° apart) and 2 Cs at 3.99 and 4.01 Å. I2 has 2 Pb at 3.35 Å (152° apart) and 3 Cs (1 at 4.03, 1 at 4.23 and 1 at 4.49 Å).", "DFT ends in this structure both from the starting structure and from a learned potential's guess.", "Formation energy: −1.101 eV per atom, from bcc Cs (space group Im-3m), fcc Pb (space group Fm-3m) and solid I₂ (space group Cmce).", "Magnetism: no moments survive from a start with parallel spins.", "Band gap (BLYP): 1.98 eV, direct, at Γ. Spin–orbit coupling, which is left out, may narrow this gap. In our tests on 186 insulators with lead, pooled over methods from PBE and r²SCAN to hybrids and G₀W₀, it took 0.3 eV off the gap in the median, and up to 1.4."]}, "run_times": {"this_calculation": ["BLYP single point, 2 runs (20 atoms, spin-polarised): 70 s (12 k-points) and 77 s (18 k-points) on 4 vCPUs (Intel Xeon).", "BLYP relaxation, 3 runs (20 atoms): from 37 s (8 k-points, 4 steps) to 97 s (12 k-points, 6 steps) on 4 vCPUs, summing to 3.3 min.", "BLYP relaxation (20 atoms, 36 k-points, 2 steps): 12 s on 16 vCPUs (AMD EPYC).", "BLYP single point with band energies (20 atoms, 8 k-points, bands at 47 k-points): 19 s on 16 vCPUs (AMD EPYC).", "BLYP single point with band energies (20 atoms, 8 k-points, bands at 4 k-points): 30 s on 4 vCPUs (Intel Xeon).", "Together these used 33 vCPU-minutes."]}}